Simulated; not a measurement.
{"formula": "Pd2Cu3Zn4", "space_group": "C2/m", "property": "relaxed structure and formation energy", "method": {"name": "r²SCAN", "program": "dft", "known_error": "On alloys and other crystals with few anions or none in our tests, it missed measured formation enthalpies by 0.05 eV per atom and volumes by 1.5% on average. Its competing phases and elements may have used any of our builds. Put on one zero, their energies agreed within 0.13 meV per atom in nine of ten, but about one magnetic run in fifty ended in another state."}, "notes": ["A learned potential took the relaxation's first steps, and DFT finished it. No distortion of lower symmetry was looked for, except any that an order of spins or orbitals brings, so the crystal may be unstable against one.", "The hull is built from a list of measured and predicted phases of these elements, in the same method. Most of those were relaxed by a learned potential and then loosely by DFT, which in a few left the potential's cell as it was.", "In our tests the cohesive energies of 22 transition metals missed by 0.4 eV per atom on average, and a compound carries its elements' errors in proportion.", "The states at the Fermi level are averaged over about 0.1 eV.", "A label such as Cu1 counts that element's sites, in the structure's order.", "The formation energy is relative to fcc Pd (ferromagnetic in r²SCAN, unlike the real metal; the moments lower that metal by about 10 meV per Pd atom), fcc Cu and hcp Zn.", "Our list of phases has no other structure of this formula, so none was compared."], "structure": {"cell": {"a": 8.05, "b": 3.827, "c": 7.907, "beta": 104.58}, "sites": [["Pd", "4i", 0.3322, 0, 0.7813], ["Cu", "2a", 0, 0, 0], ["Cu", "4i", 0.3367, 0, 0.4419], ["Zn", "4i", 0.0098, 0, 0.341], ["Zn", "4i", 0.3357, 0, 0.1132]], "relaxed_in": "r²SCAN", "before_relaxation": {"source": "a calculated one from the Alexandria database", "space_group": "C2/m", "cell": {"a": 8.192, "b": 3.843, "c": 8.069, "beta": 104.2}, "sites": [["Pd", "4i", 0.3327, 0, 0.7813], ["Cu", "2a", 0, 0, 0], ["Cu", "4i", 0.3353, 0, 0.4417], ["Zn", "4i", 0.0085, 0, 0.3408], ["Zn", "4i", 0.3359, 0, 0.1125]]}}, "values": {"formation_energy_eV_per_atom": -0.292, "energy_above_hull_meV_per_atom": 26, "cohesive_energy_eV_per_atom": 3.16, "band_gap_eV": 0.0, "states_at_fermi_level_per_eV_per_atom": 0.25, "unenhanced_sommerfeld_coefficient_mJ_per_K2_per_mol_of_atoms": 0.6, "density_g_per_cm3": 9.37, "volume_Å3_per_atom": 13.1, "magnetic_order": "none", "dimensions_of_bonding": 3, "is_polar": false, "nearest_neighbours_Å": {"Cu–Zn": 2.55, "Pd–Zn": 2.59}, "neighbours": {"Pd": "7 Zn at 2.59 to 2.68 Å and 5 Cu (1 at 2.69, 2 at 2.70 and 2 at 2.72 Å) [cuboctahedron]", "Cu1": "8 Zn (4 at 2.61, 2 at 2.62 and 2 at 2.68 Å) and 4 Pd at 2.70 Å [cuboctahedron]", "Cu2": "6 Zn at 2.55 to 2.66 Å, 3 Cu (1 at 2.56 and 2 at 2.66 Å) and 3 Pd (1 at 2.69 and 2 at 2.72 Å) [cuboctahedron]", "Zn1": "6 Cu at 2.55 to 2.68 Å, 3 Zn (1 at 2.56 and 2 at 2.76 Å) and 3 Pd (2 at 2.61 and 1 at 2.68 Å) [cuboctahedron]", "Zn2": "4 Pd (1 at 2.59, 2 at 2.60 and 1 at 2.62 Å), 4 Cu (1 at 2.60, 2 at 2.61 and 1 at 2.62 Å) and 4 Zn (2 at 2.74 and 2 at 2.76 Å) [cuboctahedron]"}, "shortest_distances_of_other_pairs_Å": {"Pd–Pd": 3.81}, "lowest_mixture_of_other_formulas": [{"formula": "PdZn", "space_group": "P4/mmm", "share_of_atoms": 0.444, "formation_energy_eV_per_atom": -0.596, "structure_is_from": "the Materials Project"}, {"formula": "Cu3Zn", "space_group": "Pm-3m", "share_of_atoms": 0.328, "formation_energy_eV_per_atom": -0.076, "structure_is_by_analogy": true}, {"formula": "Cu5Zn8", "space_group": "I-43m", "share_of_atoms": 0.228, "formation_energy_eV_per_atom": -0.126, "structure_is_from": "the Materials Project"}], "energy_above_that_mixture_meV_per_atom": 26}, "notes_on_the_results": {"notes": ["No lower state came from starting with parallel spins."]}, "run_times": {"relaxation_and_ground_state": ["The learned potential PET-MAD, first guess at the structure, which DFT may not use (9 atoms): 13 s on 4 vCPUs (AMD EPYC).", "r²SCAN single point, 2 runs (9 atoms): 14 s (288 k-points, light settings) and 15 s (72 k-points, spin-polarised) on 4 vCPUs (AMD EPYC).", "r²SCAN single point, 3 runs (9 atoms): from 10 s (288 k-points, spin-polarised, light settings) to 14 s (768 k-points) on 16 vCPUs (AMD EPYC), summing to 35 s.", "r²SCAN relaxation, 2 runs (9 atoms, 5 steps): 13 s (300 k-points) and 20 s (768 k-points) on 16 vCPUs (AMD EPYC).", "r²SCAN single point with band energies (9 atoms, 384 k-points, bands at 546 k-points): 18 s on 16 vCPUs (AMD EPYC).", "Together these used 26 vCPU-minutes."]}}